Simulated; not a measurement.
{"formula": "MoPt6Ag", "space_group": "P4/mmm", "property": "plasma frequency and Fermi velocity", "method": {"name": "r²SCAN", "program": "The DFT code and BoltzTraP2 26.3.1", "known_error": "In our tests on 28 metals, its plasma frequencies missed the measured ones by 13% in the median and were mostly too high, most of all in the magnets Fe and FeSn, at 1.7 and 2.6 times the measured."}, "notes": ["BoltzTraP2 interpolated the bands from 3750 irreducible k-points. The sums over the Fermi surface are at 300 K, without spin–orbit coupling. The plasma frequency is Drude's, unscreened. All electrons are taken to have one mean free path λ, which isn't calculated. Correlations that make electrons heavier are left out.", "These are the figures of the magnetic order that is given, and can change much with that order."], "caution": "The crystal's structure or ground state is in some doubt; see the notes after the results.", "structure": {"cell": {"a": 3.967, "c": 7.83}, "sites": [["Mo", "1a", 0, 0, 0], ["Pt", "1c", 0.5, 0.5, 0], ["Pt", "1d", 0.5, 0.5, 0.5], ["Pt", "4i", 0, 0.5, 0.2403], ["Ag", "1b", 0, 0, 0.5]], "relaxed_in": "r²SCAN", "starting_structure": "a calculated one from the Alexandria database"}, "values": {"plasma_frequency_eV": 3.6, "rms_fermi_velocity_1e5_m_per_s": 3.15, "resistivity_times_mean_free_path_1e-16_ohm_m2": 13.5, "lowest_plasma_frequency_eV": 2.66, "highest_plasma_frequency_eV": 3.98, "resistivity_times_mean_free_path_along_best_axis_1e-16_ohm_m2": 11.0, "resistivity_times_mean_free_path_along_worst_axis_1e-16_ohm_m2": 25.2}, "ground_state": {"method": "r²SCAN", "program": "dft", "energy_above_hull_meV_per_atom": 17, "magnetic_order": "antiferromagnetic", "kind_of_order_is_decided_in_this_method": false}, "notes_on_the_results": {"notes": ["The plasma frequency is 3.98 eV in the ab plane and 2.66 along c, with a root mean square of 3.60. On their own k-mesh, these sums have 0.77 states per eV and atom at the Fermi level.", "The resistivity times λ is 11.0 × 10⁻¹⁶ Ω m² in the ab plane and 25.2 along c, with a harmonic mean of 13.5.", "The remaining notes are on the crystal's structure and ground state.", "The magnetic order is undecided, since the lowest states are too close to rank with confidence. DFT often gives a metal weak moments that the real one lacks, so this one's may not be real.", "Spin–orbit coupling takes the ground state's largest spin moment from 0.28 to 0.19 μB."]}, "run_times": {"this_property": ["r²SCAN single point with band energies, 32 runs (16 atoms, 392 k-points, spin-polarised): from 24 s (bands at 98 k-points) to 91 s (bands at 313 k-points) on 16 vCPUs (AMD EPYC), summing to 35 min.", "BoltzTraP2, band interpolation and Boltzmann transport, 5 runs (16 atoms): from 7 s (32 bands, 44 irreducible k-points) to 37 s (32 bands, 1,377 irreducible k-points) on 4 vCPUs (AMD EPYC), summing to 77 s.", "BoltzTraP2, band interpolation and Boltzmann transport (16 atoms, 32 bands, 3,750 irreducible k-points): 1.8 min on 32 vCPUs (AMD EPYC).", "Together these used 10 vCPU-hours."]}}